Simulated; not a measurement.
{"formula": "TlCu(SO4)(OH)", "space_group": "P2_1/m", "property": "phonon spectrum", "method": {"name": "harmonic phonons by finite displacements in r²SCAN+rVV10", "program": "The DFT code for the forces and phonopy 4.13 for the interpolation, with our own scripts for the force constants and sums", "known_error": "In our tests of r²SCAN on magnetic insulators, mostly with a U, the highest optical frequency at Γ, without any longitudinal shift, was typically 1% from the measured one and at worst 35% (17 crystals), and the entropy, which lacks the spins' part, up to 22% too low (4)."}, "notes": ["The force constants are from frozen waves at 8 distinct wavevectors, on a superlattice that is at least 8 Å across.", "Its magnetic state has less symmetry than its space group, as has any distortion that comes with it, which can split modes, and where it makes two kinds of one named point, the softer is listed.", "The LO–TO splitting is from Born charges and ε∞ found by perturbation theory with PBEsol+U, on the crystal as relaxed in PBEsol+U, with a U of 7 eV on Cu, so the longitudinal modes and the highest frequency are less sure than the rest.", "The optical frequencies at Γ are without the shift of the longitudinal modes.", "The sums over the modes are given whether or not the crystal survives to each temperature, and leave out anharmonicity, thermal expansion and the spins' part.", "An instability between the calculated wavevectors could be missed, as could a weak one to a uniform strain.", "The Debye temperature is that of a Debye spectrum with the same mean frequency, and can lie far from the usual one, which rests on the sound waves.", "The dispersion's lines are in the reciprocal axes of the conventional cell, and run from Γ up to the wave that doubles the primitive cell. A point with * is interpolated, which is least sure for the lowest branches, and can make a real mode imaginary. At ζ = 0 the longitudinal modes have their shift for that direction. On a superlattice under 10 Å across, a low mode with * can be off by half or more, as one was in our test of HfVGe.", "Wavevectors q are in the reciprocal axes of the conventional cell.", "The vibrations are calculated without spin–orbit coupling, which can shift them with such heavy atoms.", "The remaining notes are on the crystal's structure and ground state.", "Without a U, the gap in r²SCAN+rVV10 of a compound with moments on an open d shell can be several times too narrow.", "r²SCAN+rVV10 can choose the wrong magnetic order, or give one to a crystal that really has none."], "caution": "Some of these results are doubtful; see the notes after them.", "values": {"has_imaginary_modes": null, "highest_frequency_cm-1": 3670, "optical_frequencies_at_gamma_cm-1": [30, 31, 45, 45, 64, 78, 83, 85, 100, 101, 116, 121, 132, 137, 168, 168, 184, 213, 236, 275, 280, 284, 325, 423, 440, 448, 470, 483, 508, 541, 546, 567, 575, 601, 606, 608, 620, 745, 771, 863, 881, 883, 886, 1013, 1014, 1140, 1142, 1150, 1165, 3656, 3660], "highest_longitudinal_frequency_at_gamma_cm-1": 3666, "frequencies_at_zone_boundary_cm-1": {"q = (0, 0, 1/2)": [15, 22, 27, 31, 35, 45, 47, 70, 80, 81, 98, 102, 102, 116, 121, 137, 142, 167, 168, 186, 214, 237, 279, 279, 299, 324, 423, 440, 448, 472, 483, 508, 541, 550, 568, 578, 603, 608, 620, 621, 746, 781, 863, 881, 885, 917, 1014, 1029, 1139, 1143, 1165, 1177, 3656, 3660], "q = (1/2, 0, 0)": [22, 38, 40, 43, 50, 56, 62, 70, 83, 90, 99, 100, 107, 123, 125, 133, 134, 149, 160, 205, 224, 239, 266, 277, 280, 320, 413, 426, 450, 457, 488, 495, 542, 552, 580, 581, 604, 607, 611, 618, 750, 767, 853, 886, 889, 902, 1013, 1034, 1142, 1148, 1172, 1178, 3658, 3670], "q = (1/2, 0, 1/2)": [24, 38, 42, 45, 50, 56, 61, 69, 84, 89, 91, 99, 106, 124, 125, 130, 134, 150, 160, 195, 229, 240, 266, 274, 280, 322, 411, 427, 450, 457, 488, 495, 542, 554, 581, 582, 605, 606, 611, 618, 749, 766, 853, 886, 889, 902, 1015, 1032, 1143, 1146, 1171, 1176, 3659, 3669], "q = (1/2, 1/2, 1/2)": [26, 26, 43, 43, 52, 52, 84, 85, 93, 94, 105, 107, 110, 111, 131, 132, 150, 151, 181, 184, 208, 212, 275, 277, 297, 298, 419, 420, 470, 472, 480, 485, 540, 544, 579, 579, 604, 604, 624, 626, 740, 756, 876, 884, 901, 912, 1019, 1019, 1146, 1146, 1156, 1159, 3660, 3662], "q = (0, 1/2, 1/2)": [26, 26, 34, 34, 65, 65, 74, 75, 81, 82, 104, 105, 106, 108, 136, 137, 152, 153, 181, 183, 221, 225, 265, 269, 302, 302, 434, 436, 471, 473, 493, 497, 538, 542, 566, 567, 598, 600, 630, 632, 749, 764, 868, 873, 892, 906, 1010, 1010, 1142, 1144, 1175, 1176, 3656, 3658], "q = (1/2, 1/2, 0)": [28, 29, 44, 44, 50, 50, 82, 83, 96, 96, 105, 106, 118, 118, 127, 128, 151, 152, 181, 184, 207, 210, 275, 277, 298, 298, 419, 420, 471, 472, 480, 485, 539, 543, 579, 579, 604, 605, 624, 626, 740, 756, 876, 884, 902, 913, 1019, 1019, 1146, 1146, 1156, 1159, 3660, 3662], "q = (0, 1/2, 0)": [29, 29, 39, 39, 48, 48, 78, 78, 86, 87, 102, 103, 112, 112, 131, 132, 151, 153, 181, 183, 220, 224, 266, 270, 303, 304, 435, 436, 470, 472, 491, 495, 539, 542, 566, 567, 598, 600, 629, 630, 747, 762, 868, 873, 892, 906, 1010, 1010, 1148, 1151, 1169, 1170, 3656, 3658]}, "dispersion_cm-1": {"(ζ, 0, 0)": {"ζ = 0": [0, 0, 0, 30, 31, 45, 52, 64, 78, 83, 85, 100, 101, 116, 132, 137, 151, 168, 168, 184, 213, 245, 275, 280, 294, 329, 423, 441, 448, 470, 483, 508, 541, 551, 567, 579, 601, 606, 608, 620, 745, 773, 863, 881, 884, 907, 1013, 1031, 1140, 1142, 1165, 1179, 3659, 3666], "ζ = 1/4*": [21, 29, 37, 43, 44, 46, 60, 70, 79, 84, 86, 93, 109, 125, 132, 136, 137, 155, 164, 194, 224, 238, 273, 275, 291, 323, 420, 431, 449, 462, 483, 503, 541, 552, 575, 581, 599, 610, 611, 619, 747, 770, 857, 884, 886, 904, 1013, 1034, 1141, 1145, 1166, 1180, 3659, 3668], "ζ = 1/2": [22, 38, 40, 43, 50, 56, 62, 70, 83, 90, 99, 100, 107, 123, 125, 133, 134, 149, 160, 205, 224, 239, 266, 277, 280, 320, 413, 426, 450, 457, 488, 495, 542, 552, 580, 581, 604, 607, 611, 618, 750, 767, 853, 886, 889, 902, 1013, 1034, 1142, 1148, 1172, 1178, 3658, 3670]}, "(0, ζ, 0)": {"ζ = 0": [0, 0, 0, 31, 44, 45, 45, 64, 83, 85, 98, 100, 110, 116, 121, 132, 151, 168, 169, 183, 213, 236, 275, 284, 287, 325, 423, 440, 448, 470, 483, 508, 544, 546, 567, 575, 601, 606, 608, 631, 745, 771, 867, 883, 886, 903, 1013, 1014, 1142, 1150, 1165, 1184, 3656, 3660], "ζ = 1/4*": [22, 24, 29, 34, 43, 53, 59, 80, 83, 94, 95, 99, 110, 117, 124, 129, 151, 156, 163, 201, 217, 226, 273, 276, 291, 318, 428, 439, 457, 473, 485, 504, 541, 545, 568, 568, 599, 603, 618, 633, 746, 767, 867, 879, 888, 905, 1011, 1012, 1146, 1155, 1159, 1180, 3656, 3659], "ζ = 1/2": [29, 29, 39, 39, 48, 48, 78, 78, 86, 87, 102, 103, 112, 112, 131, 132, 151, 153, 181, 183, 220, 224, 266, 270, 303, 304, 435, 436, 470, 472, 491, 495, 539, 542, 566, 567, 598, 600, 629, 630, 747, 762, 868, 873, 892, 906, 1010, 1010, 1148, 1151, 1169, 1170, 3656, 3658]}, "(0, 0, ζ)": {"ζ = 0": [0, 0, 0, 30, 31, 45, 45, 64, 78, 83, 100, 101, 116, 119, 125, 132, 137, 168, 173, 183, 213, 237, 275, 280, 298, 327, 423, 440, 448, 470, 483, 508, 541, 550, 567, 581, 601, 608, 620, 620, 746, 779, 863, 881, 884, 917, 1013, 1028, 1140, 1142, 1165, 1176, 3656, 3660], "ζ = 1/4*": [9, 16, 27, 29, 32, 42, 46, 66, 79, 82, 99, 102, 112, 116, 123, 137, 138, 168, 170, 185, 214, 237, 277, 280, 299, 325, 423, 440, 448, 471, 483, 508, 541, 550, 568, 579, 602, 608, 620, 620, 746, 780, 863, 881, 884, 917, 1014, 1028, 1139, 1143, 1165, 1177, 3656, 3660], "ζ = 1/2": [15, 22, 27, 31, 35, 45, 47, 70, 80, 81, 98, 102, 102, 116, 121, 137, 142, 167, 168, 186, 214, 237, 279, 279, 299, 324, 423, 440, 448, 472, 483, 508, 541, 550, 568, 578, 603, 608, 620, 621, 746, 781, 863, 881, 885, 917, 1014, 1029, 1139, 1143, 1165, 1177, 3656, 3660]}}, "density_of_states": {"bin_width_cm-1": 200, "percent_of_modes": [37, 11, 19, 10, 7, 11, 0, 0, 0, 0, 0, 0, 0, 0, 0, 0, 0, 0, 4]}, "mean_frequency_cm-1": 555, "mean_frequency_by_element_cm-1": {"Tl": 45, "Cu": 198, "H": 1676, "S": 657, "O": 484}, "debye_temperature_of_the_mean_frequency_K": 1065, "widest_gap_cm-1": 2454, "branch_groups": [{"branches": 22, "range_cm-1": [0, 245], "kinetic_energy_percent": {"O": 44, "Tl": 27, "Cu": 20}}, {"branches": 4, "range_cm-1": [265, 330], "kinetic_energy_percent": {"O": 68, "Cu": 23}}, {"branches": 2, "range_cm-1": [411, 441], "kinetic_energy_percent": {"O": 99}}, {"branches": 4, "range_cm-1": [448, 508], "kinetic_energy_percent": {"O": 94}}, {"branches": 2, "range_cm-1": [538, 554], "kinetic_energy_percent": {"O": 66, "Cu": 25}}, {"branches": 2, "range_cm-1": [566, 585], "kinetic_energy_percent": {"O": 77, "S": 21}}, {"branches": 4, "range_cm-1": [596, 633], "kinetic_energy_percent": {"O": 74, "S": 22}}, {"branches": 2, "range_cm-1": [740, 785], "kinetic_energy_percent": {"H": 85, "O": 14}}, {"branches": 4, "range_cm-1": [853, 927], "kinetic_energy_percent": {"O": 44, "H": 44, "S": 12}}, {"branches": 2, "range_cm-1": [1009, 1052], "kinetic_energy_percent": {"O": 82, "S": 17}}, {"branches": 4, "range_cm-1": [1139, 1202], "kinetic_energy_percent": {"O": 54, "S": 45}}, {"branches": 2, "range_cm-1": [3656, 3670], "kinetic_energy_percent": {"H": 94}}], "zero_point_energy_meV_per_atom": 103.3, "vibrational_free_energy_meV_per_atom": {"50 K": 102, "100 K": 99, "200 K": 86, "298 K": 65, "600 K": -28, "1000 K": -202}, "vibrational_entropy_J_per_K_mol_atoms": {"50 K": 4.1, "100 K": 9.0, "200 K": 16.7, "298 K": 22.6, "600 K": 35.9, "1000 K": 47.2}, "isochoric_heat_capacity_J_per_K_mol_atoms": {"50 K": 5.4, "100 K": 8.9, "200 K": 13.4, "298 K": 16.5, "600 K": 21.1, "1000 K": 23.0}, "isochoric_specific_heat_at_298_K_J_per_g_K": 0.39, "mean_on_site_force_constant_N_per_m": {"Tl": 35, "Cu": 228, "H": 275, "S": 1152, "O": 357}, "rms_displacement_along_one_axis_at_298_K_Å": null, "rms_displacement_along_one_axis_at_0_K_Å": null, "rms_displacement_by_axis_at_298_K_Å": null}, "structure": {"cell": {"a": 4.442, "b": 5.809, "c": 8.77, "beta": 95.22}, "sites": [["Tl", "2e", 0.114, 0.25, 0.3963], ["Cu", "2a", 0, 0, 0], ["H", "2e", 0.4086, 0.25, 0.1072], ["S", "2e", 0.4864, 0.25, 0.7747], ["O", "2e", 0.1902, 0.25, 0.109], ["O", "2e", 0.6579, 0.25, 0.6396], ["O", "2e", 0.7094, 0.25, 0.9206], ["O", "4f", 0.3039, 0.0396, 0.783]], "relaxed_in": "r²SCAN+rVV10", "starting_structure": "a measured one from the Crystallography Open Database"}, "ground_state": {"method": "r²SCAN+rVV10", "program": "dft", "energy_above_hull_meV_per_atom": 0, "magnetic_order": "antiferromagnetic", "kind_of_order_is_decided_in_this_method": false}, "notes_on_the_results": {"notes": ["The mode of 15 cm⁻¹ at q = (0, 0, 1/2) is within the calculation's noise of zero, and so might be imaginary.", "The zone's boundary is listed only where a wave doubles the cell. The softest mode there has 40% of its kinetic energy on O, 32% on Cu, 16% on S and 11% on Tl, and moves the atoms mostly along b.", "A mode at Γ or on the zone's boundary is too soft, beside the calculation's noise, to be sure of its frequency or that it's real, so the displacements are unsettled and may be far off, and the sums at 50 to 200 K are less sure than the rest.", "The forces are those of its calculated antiferromagnetic order at 0 K."]}, "run_times": {"this_property": ["r²SCAN+rVV10 single point, 274 runs (spin-polarised): from 17 s (36 atoms, 64 k-points) to 2.3 min (72 atoms, 32 k-points) on 16 vCPUs, summing to 4.4 h.", "PBEsol+U single point, 2 runs (36 atoms, 20 k-points, spin-polarised): 33 to 46 s each on 4 vCPUs (AMD EPYC).", "PBEsol+U search for the lowest filling of the orbitals (36 atoms, 6 k-points, spin-polarised, light settings): 26 s on 4 vCPUs (AMD EPYC).", "PBEsol+U relaxation, 2 runs (36 atoms, spin-polarised): 41 s (20 k-points, 10 steps) and 48 s (108 k-points, 2 steps) on 16 vCPUs (AMD EPYC).", "PBEsol+U single point with band energies, 3 runs (36 atoms, 108 k-points, spin-polarised): from 57 s (bands at 28 k-points) to 85 s (bands at 79 k-points) on 16 vCPUs (AMD EPYC), summing to 3.5 min.", "PBEsol+U DFPT permittivity and Born charges with their ground state (36 atoms, 36 k-points, further k-points of its own for the field's response, spin-polarised): 90 s on 16 vCPUs (AMD EPYC).", "phonopy, phonon spectrum and thermal properties from given force constants (18 atoms): 5 s on 4 vCPUs (AMD EPYC).", "phonopy, phonon density of states from given force constants (18 atoms): 3 s on 4 vCPUs (AMD EPYC).", "phonopy, phonon dispersion from given force constants (18 atoms): 1 s on 4 vCPUs (AMD EPYC).", "Together these used 73 vCPU-hours."]}}